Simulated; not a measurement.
{"formula": "MgTi2Rh5B2", "space_group": "P4/mbm", "property": "orbital make-up of the electronic states", "method": {"name": "r²SCAN, with Löwdin's projections of the states", "program": "our DFT code", "known_error": "In our tests on 61 crystals, our DFT code and VASP agreed within 0.05 eV on a centre and 1 point on a share nine times in ten, but another choice of orbitals often changes a share by 10 to 60% of itself, and typically moves a centre by 0.1 eV, or by 0.3 for an early metal's d and 0.7 for a metal's p."}, "notes": ["Our DFT code projects the states on free atoms' orbitals, made orthogonal by Löwdin's method, and our own script averages over energy, so counts and shares are approximate.", "A shell's centre is the mean energy of the middle 80% of its filled states, over all its element's atoms, and its marks are the means around their 10% and 90% points. Its count includes its share of the bonds, so a formally empty shell has one too.", "Energies are from the Fermi level, and states are counted down to −12 eV, or −17 for Ti 3d and B 2p. A shell may have gaps between its marks, so its centre is a mean and needn't be a level. Weight in a distant band can pull a mark far out, and the centre too.", "Densities of states are of both spins, and are converged to about 5%, except beside narrow peaks and in dips. Those at the Fermi level are averaged over about 0.1 eV, so beside a steep edge they take in its tail.", "The rest of the states lies in shells that aren't named, such as most elements' outer s, or in no orbital, as between the atoms. Most metals' empty p shells aren't projected on, so their neighbours' counts and shares take in part of that weight."], "caution": "The crystal's structure or ground state is in some doubt; see the notes after the results.", "structure": {"cell": {"a": 9.22, "c": 2.997}, "sites": [["Mg", "2a", 0, 0, 0], ["Ti", "4g", 0.1759, 0.6759, 0], ["Rh", "2c", 0, 0.5, 0.5], ["Rh", "8j", 0.0718, 0.2189, 0.5], ["B", "4g", 0.3744, 0.8744, 0]], "relaxed_in": "r²SCAN", "starting_structure": "a calculated one from the Alexandria database"}, "values": {"filled_shells": {"Ti 3d": {"electrons_per_atom": 2.7, "centre_eV": -2.41, "lower_mark_eV": -5.2, "upper_mark_eV": -0.4}, "Rh 4d": {"electrons_per_atom": 8.3, "centre_eV": -3.45, "lower_mark_eV": -5.9, "upper_mark_eV": -1.6}, "B 2p": {"electrons_per_atom": 2.5, "centre_eV": -4.9, "lower_mark_eV": -6.7, "upper_mark_eV": -1.5}}, "states_at_the_fermi_level_per_eV_per_atom": 0.26, "mean_states_per_eV_per_atom_in_ranges_from_the_fermi_level": {"−1.5 to 0 eV": 0.44, "−0.3 to 0 eV": 0.32, "0 to 0.3 eV": 0.37, "0 to 1.5 eV": 0.85}, "shares_at_the_fermi_level_percent": {"Rh 4d": 48, "Ti 3d": 39, "B 2p": 7, "the rest": 7}, "states_at_the_fermi_level_per_eV_per_atom_of_its_element": {"Ti 3d": 0.5, "Rh 4d": 0.24, "B 2p": 0.088}}, "ground_state": {"method": "r²SCAN", "program": "our DFT code", "energy_above_hull_meV_per_atom": 47, "magnetic_order": "antiferromagnetic", "kind_of_order_is_decided_in_this_method": false}, "notes_on_the_results": {"notes": ["Within 1.5 eV of the Fermi level the density of states, per eV and atom and averaged over about 0.1 eV, is highest (1.47) at +0.80 eV. It stays above half of that from +0.48 to +1.33 eV. Within 1.5 eV of the Fermi level it is lowest (0.26) at the Fermi level.", "The remaining notes are on the crystal's structure and ground state.", "The magnetic order is undecided, since the lowest states are too close to rank with confidence. DFT often gives a metal weak moments that the real one lacks, so this one's may not be real."]}, "run_times": {"this_property": ["Our DFT code, r²SCAN single point with density of states (40 atoms, 108 k-points, 550-point k-mesh for the density of states, spin-polarised): 4.8 min on 16 vCPUs (Intel Xeon)."]}}